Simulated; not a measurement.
{"formula": "Sr5PbS6", "space_group": "C2/m", "property": "effective masses", "method": {"name": "r²SCAN+rVV10 without spin–orbit coupling or phonons, as the bare bands' conductivity masses, averaged over each edge's carriers at 300 K", "program": "The DFT code and BoltzTraP2 26.3.1", "known_error": "We have no test on bands as narrow as its holes', whose masses depend strongly on the functional, and whose real carriers often hop as small polarons, while in our tests the electrons' masses of 12 semiconductors were 8% off HSE06's."}, "notes": ["A carrier's mass is the harmonic mean over directions.", "The distance to the next band is the least at one k-point, among the states within 0.1 eV of the edge.", "Spin–orbit coupling on its heavy atoms can change the masses markedly.", "Coordinates of k are in the reciprocal axes of the conventional cell.", "The remaining notes are on the crystal's structure and ground state.", "The gap in r²SCAN+rVV10 is typically 20 to 30% too narrow, by our tests."], "structure": {"cell": {"a": 7.358, "b": 12.744, "c": 7.356, "beta": 109.47}, "sites": [["Sr", "2a", 0, 0, 0], ["Sr", "4g", 0, 0.3347, 0], ["Sr", "4h", 0, 0.167, 0.5], ["Pb", "2d", 0, 0.5, 0.5], ["S", "4i", 0.2487, 0, 0.7505], ["S", "8j", 0.249, 0.1673, 0.2491]], "relaxed_in": "r²SCAN+rVV10", "starting_structure": "a calculated one from the Alexandria database"}, "values": {"electron_mass_mₑ": 0.45, "electron_masses_by_direction_mₑ": {"along [101]": 0.44, "along b": 0.44, "along [10−1]": 0.47}, "electron_density_of_states_mass_mₑ": 1.0, "effective_density_of_conduction_states_at_300_K_per_cm3": 2.6e+19, "conduction_bottom_at": "zone-boundary point k = (0, 1, 0)", "distance_to_the_next_conduction_band_eV": 0.57, "hole_mass_mₑ": 3.6, "hole_masses_by_direction_mₑ": {"at 12° from [10−1]": 2.6, "at 12° from [101]": 3.5, "along b": 6.2}, "hole_density_of_states_mass_mₑ": 5.3, "effective_density_of_valence_states_at_300_K_per_cm3": 3e+20, "valence_top_at": "zone-boundary point k = (0, 0, 0.5)", "distance_to_the_next_valence_band_eV": 0.31}, "ground_state": {"method": "r²SCAN+rVV10", "program": "dft", "energy_above_hull_meV_per_atom": 6, "magnetic_order": "none"}, "run_times": {"this_property": ["r²SCAN+rVV10 single point with band energies, 6 runs (12 atoms, 3×3×3 k-mesh): from 6 s (bands at 63 k-points) to 19 s (bands at 320 k-points) on 16 vCPUs (AMD EPYC), summing to 65 s.", "BoltzTraP2, band interpolation and Boltzmann transport (12 atoms, 6 bands, 702 irreducible k-points): 24 s on 4 vCPUs (AMD EPYC).", "Together these used 19 vCPU-minutes."]}}